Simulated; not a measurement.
{"formula": "La3PdGa10", "space_group": "Pmmm", "property": "plasma frequency and Fermi velocity", "method": {"name": "r²SCAN", "program": "The DFT code and BoltzTraP2 26.3.1", "known_error": "In our tests on 28 metals, its plasma frequencies missed the measured ones by 13% in the median and were mostly too high, most of all in the magnets Fe and FeSn, at 1.7 and 2.6 times the measured."}, "notes": ["BoltzTraP2 interpolated the bands from 847 irreducible k-points. The sums over the Fermi surface are at 300 K, without spin–orbit coupling. The plasma frequency is Drude's, unscreened. All electrons are taken to have one mean free path λ, which isn't calculated. Correlations that make electrons heavier are left out."], "structure": {"cell": {"a": 4.34, "b": 4.416, "c": 15.322}, "sites": [["La", "1a", 0, 0, 0], ["La", "2s", 0.5, 0, 0.252], ["Pd", "1d", 0.5, 0, 0.5], ["Ga", "2q", 0, 0, 0.4118], ["Ga", "2r", 0, 0.5, 0.1575], ["Ga", "2r", 0, 0.5, 0.3168], ["Ga", "2t", 0.5, 0.5, 0.0808], ["Ga", "2t", 0.5, 0.5, 0.4125]], "relaxed_in": "r²SCAN", "starting_structure": "a calculated one, made by putting other elements into a structure from the Materials Project or the Crystallography Open Database and relaxing it with the learned potential PET-OMat"}, "values": {"plasma_frequency_eV": 3.28, "rms_fermi_velocity_1e5_m_per_s": 5.25, "resistivity_times_mean_free_path_1e-16_ohm_m2": 25.4, "lowest_plasma_frequency_eV": 1.96, "highest_plasma_frequency_eV": 3.81, "resistivity_times_mean_free_path_along_best_axis_1e-16_ohm_m2": 18.4, "resistivity_times_mean_free_path_along_worst_axis_1e-16_ohm_m2": 74.0}, "ground_state": {"method": "r²SCAN", "program": "dft", "energy_above_hull_meV_per_atom": 0, "magnetic_order": "none"}, "notes_on_the_results": {"notes": ["The plasma frequency is 3.81 eV along a, 3.74 along b and 1.96 along c, with a root mean square of 3.28. On their own k-mesh, these sums have 0.31 states per eV and atom at the Fermi level.", "The resistivity times λ is 18.4 × 10⁻¹⁶ Ω m² along a, 19.8 along b and 74.0 along c, with a harmonic mean of 25.4."]}, "run_times": {"this_property": ["r²SCAN single point with band energies, 7 runs (14 atoms, 168 k-points): from 12 s (bands at 66 k-points) to 46 s (bands at 847 k-points) on 16 vCPUs (AMD EPYC), summing to 3.3 min.", "BoltzTraP2, band interpolation and Boltzmann transport, 4 runs (14 atoms, 6 bands): from 3 s (66 irreducible k-points) to 6 s (847 irreducible k-points) on 4 vCPUs (AMD EPYC), summing to 17 s.", "Together these used 54 vCPU-minutes."]}}